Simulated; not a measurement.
{"formula": "HgZn2Se3", "space_group": "Cc", "property": "vacancy", "of": {"defect": "Zn vacancy", "site": ["Zn", "4a", 0.0025, 0.417, 0.0037], "charge": 0}, "method": {"name": "r²SCAN+rVV10 supercell, relaxed in a fixed cell", "program": "dft", "known_error": "In 25 pure metals the vacancy's energy was 0.3 eV from the measured one on average and up to 1.1 eV off, and five vacancies other than O's in compounds with a gap were 0.2 to 1.1 eV too low; no alloy or metallic compound was checked, and of magnetic compounds only two oxides, whose O vacancies were 0.3 and 0.9 eV too high."}, "notes": ["It is in a supercell of 60 atoms that repeats every 11.5 Å.", "In the compound the chemical potential of Zn is at most its element's, and wherever it is lower, the vacancy costs less by as much.", "This functional tends to spread holes that may really be localised, with a distortion and a deep level, and no starting structure was made to localise a single one.", "Only the neutral defect was calculated, though in a crystal with a gap a charged one may cost less.", "An element's sites are numbered in the order in which the structure lists them.", "The values leave out spin–orbit coupling.", "The remaining notes are on the crystal's structure and ground state.", "Without spin–orbit coupling, a narrow gap in r²SCAN+rVV10 of a compound of Sb, Te, Hg or Tl can be too wide as well as too narrow.", "With spin–orbit coupling a gap in r²SCAN+rVV10 is usually too narrow, so it needn't be nearer the real one than the gap without."], "caution": "Some of these results are doubtful; see the notes after them.", "structure": {"cell": {"a": 7.094, "b": 12.335, "c": 7.073, "beta": 109.09}, "sites": [["Hg", "4a", 0, 0.0873, 0], ["Zn", "4a", 0.0025, 0.417, 0.0037], ["Zn", "4a", 0.0034, 0.2545, 0.5056], ["Se", "4a", 0.1055, 0.4184, 0.3698], ["Se", "4a", 0.1379, 0.2629, 0.8726], ["Se", "4a", 0.1405, 0.0947, 0.3961]], "relaxed_in": "r²SCAN+rVV10", "starting_structure": "a calculated one from the Alexandria database"}, "values": {"formation_energy_with_its_atom_put_in_its_element_eV": 3.23, "the_same_with_no_atom_moved_eV": 3.66, "element_as": "hcp Zn (space group P6_3/mmc)", "change_of_net_moment_muB": 0.0}, "ground_state": {"method": "r²SCAN+rVV10", "program": "dft", "energy_above_hull_meV_per_atom": 15, "magnetic_order": "none"}, "notes_on_the_results": {"notes": ["Of the sites that DFT relaxed, the cheapest is Zn1.", "Relaxing moves the nearest atoms: 4 Se by 0.13 to 0.25 Å inwards.", "The crystal's gap in r²SCAN+rVV10 is 0.87 eV, and the vacancy leaves 2.0 holes in the valence band or near it. Electrons or holes crowd the band of so small a cell, and an estimate of that, 0.12 eV, has been taken off the energy. Even so, the vacancy's energy can lie 0.5 eV from a lone one's.", "A learned potential (PET-OMat) gave DFT its first guesses, and found no other low minimum by pushing the atoms around this vacancy. Eight further starting structures for DFT had a new bond between two of the vacancy's anions. Those gave no clearly lower form. Also relaxed: Zn2 from its first guess, 0.02 eV higher (its largest move is Se's 0.26 Å); Zn1 from a starting structure with bonded anions, 0.09 eV higher (its largest move is Se's 0.80 Å and its shortest new contact is Se–Se at 2.43 Å); Zn1 from a starting structure with bonded anions, 0.17 eV higher (its largest move is Se's 0.89 Å and its shortest new contact is Se–Se at 2.42 Å); Zn2 from a starting structure with bonded anions, 0.22 eV higher; Zn2 from a starting structure with bonded anions, 0.28 eV higher; Zn2 from a starting structure with bonded anions, 0.33 eV higher; Zn1 from a starting structure with bonded anions, 0.35 eV higher; Zn2 from a starting structure with bonded anions, 0.36 eV higher. A hybrid might put the form with bonded anions lowest, since a functional without exact exchange favours holes that are spread out. HSE with 34.5% exact exchange and spin–orbit coupling puts the Te–Te pair of CdTe's Cd vacancy 0.52 eV under the tetrahedral form (Kavanagh et al., arXiv:2103.00984)."]}, "run_times": {"this_property": ["The learned potential PET-OMat, relaxations of a supercell with a vacancy (59 atoms, 2 defect positions): 61 s on 16 vCPUs (AMD EPYC).", "r²SCAN+rVV10 relaxation in a fixed cell, 11 runs (9 k-points): from 55 s (59 atoms, 6 steps) to 2.0 min (59 atoms, 8 steps) on 16 vCPUs, summing to 15 min.", "r²SCAN+rVV10 single point, 27 runs: from 23 s (12 atoms, 150 k-points) to 2.5 min (59 atoms, 30 k-points) on 16 vCPUs, summing to 38 min.", "r²SCAN+rVV10 single point (12 atoms, 45 k-points): 15 s on 4 vCPUs (AMD EPYC).", "Together these used 15 vCPU-hours.", "Its runs, timed or not, include those on the perfect crystal, but not any shared ones behind its element's energy."]}}